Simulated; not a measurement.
{"formula": "C13H12Cl2N4OPb", "space_group": "P-1", "property": "orbital make-up of the electronic states", "method": {"name": "r²SCAN+rVV10, with Löwdin's projections of the states", "program": "our DFT code", "known_error": "In our tests on 61 crystals, our DFT code and VASP agreed within 0.05 eV on a centre and 1 point on a share nine times in ten, but another choice of orbitals often changes a share by 10 to 60% of itself, and typically moves a centre by 0.1 eV, or by 0.3 for an early metal's d and 0.7 for a metal's p."}, "notes": ["Our DFT code projects the states on free atoms' orbitals, made orthogonal by Löwdin's method, and our own script averages over energy, so counts and shares are approximate.", "A shell's centre is the mean energy of the middle 80% of its filled states, over all its element's atoms, and its marks are the means around their 10% and 90% points. Its count includes its share of the bonds, so a formally empty shell has one too.", "Energies are from the valence-band top, and states are counted down to −12 eV, or −17 for Pb 6s. A shell may have gaps between its marks, so its centre is a mean and needn't be a level. Weight in a distant band can pull a mark far out, and the centre too.", "The shares of the highest filled and the lowest empty state are means over any states that are degenerate with them. Those within 0.3 eV can differ, since a flatter band nearby can outweigh that state.", "The rest of the states lies in shells that aren't named, such as most elements' outer s, or in no orbital, as between the atoms.", "These states are calculated without spin–orbit coupling, which would split Pb 6p.", "The remaining notes are on the crystal's structure and ground state.", "The gap in r²SCAN+rVV10 is typically 20 to 30% too narrow, by our tests."], "caution": "Some of these results are doubtful; see the notes after them.", "structure": {"cell": {"a": 7.893, "b": 8.552, "c": 10.853, "alpha": 101.6, "beta": 92.59, "gamma": 94.77}, "sites": [["Pb", "2i", 0.1238, 0.1587, 0.163], ["C", "2i", 0.0049, 0.7823, 0.436], ["C", "2i", 0.0629, 0.8537, 0.3387], ["C", "2i", 0.1192, 0.6955, 0.5031], ["C", "2i", 0.123, 0.5363, 0.7743], ["C", "2i", 0.1632, 0.1991, 0.5324], ["C", "2i", 0.1767, 0.3738, 0.9305], ["C", "2i", 0.1942, 0.0479, 0.6935], ["C", "2i", 0.2437, 0.4513, 0.8396], ["C", "2i", 0.2634, 0.1139, 0.5979], ["C", "2i", 0.2755, 0.6388, 0.4425], ["C", "2i", 0.4134, 0.4344, 0.8124], ["C", "2i", 0.4286, 0.2673, 0.9639], ["C", "2i", 0.4936, 0.6593, 0.1247], ["O", "2i", 0.0274, 0.461, 0.1986], ["N", "2i", 0.0335, 0.0635, 0.7237], ["N", "2i", 0.0735, 0.6736, 0.6118], ["N", "2i", 0.183, 0.5999, 0.6779], ["N", "2i", 0.2669, 0.2852, 0.9914], ["H", "2i", 0.0448, 0.3815, 0.9525], ["H", "2i", 0.1931, 0.8474, 0.311], ["H", "2i", 0.2152, 0.2511, 0.4574], ["H", "2i", 0.2499, 0.6051, 0.3407], ["H", "2i", 0.2691, 0.9808, 0.7473], ["H", "2i", 0.3114, 0.6275, 0.6738], ["H", "2i", 0.3144, 0.5342, 0.4757], ["H", "2i", 0.3825, 0.7319, 0.4651], ["H", "2i", 0.3613, 0.6753, 0.1417], ["H", "2i", 0.3939, 0.0972, 0.5752], ["H", "2i", 0.4737, 0.4939, 0.7442], ["H", "2i", 0.4974, 0.1931, 0.015], ["Cl", "2i", 0.187, 0.8778, -0.004], ["Cl", "2i", 0.4519, 0.1969, 0.2926]], "relaxed_in": "r²SCAN+rVV10", "starting_structure": "a measured one from the Crystallography Open Database"}, "values": {"filled_shells": {"Pb 6s": {"electrons_per_atom": 2.0, "centre_eV": -5.57, "lower_mark_eV": -8.0, "upper_mark_eV": -0.2}, "Pb 6p": {"electrons_per_atom": 1.0, "centre_eV": -2.61, "lower_mark_eV": -5.7, "upper_mark_eV": -1.6}, "C 2p": {"electrons_per_atom": 2.7, "centre_eV": -5.36, "lower_mark_eV": -9.7, "upper_mark_eV": -1.7}, "O 2p": {"electrons_per_atom": 4.6, "centre_eV": -3.61, "lower_mark_eV": -7.1, "upper_mark_eV": -1.2}, "N 2p": {"electrons_per_atom": 3.4, "centre_eV": -4.76, "lower_mark_eV": -10.1, "upper_mark_eV": -1.0}, "H 1s": {"electrons_per_atom": 0.7, "centre_eV": -6.1, "lower_mark_eV": -10.2, "upper_mark_eV": -3.4}, "Cl 3p": {"electrons_per_atom": 5.6, "centre_eV": -1.5, "lower_mark_eV": -2.7, "upper_mark_eV": -0.8}}, "shares_within_0.3_eV_of_the_valence_band_top_percent": {"Cl 3p": 35, "N 2p": 23, "Pb 6s": 16, "C 2p": 11, "O 2p": 5, "H 1s": 2, "Pb 6p": 1, "the rest": 6}, "shares_within_0.3_eV_of_the_conduction_band_bottom_percent": {"C 2p": 73, "N 2p": 13, "O 2p": 7, "H 1s": 2, "Pb 6p": 1, "Cl 3p": 1, "the rest": 3}, "shares_of_the_highest_filled_state_percent": {"Cl 3p": 31, "N 2p": 27, "C 2p": 15, "Pb 6s": 14, "O 2p": 4, "H 1s": 2, "Pb 6p": 1, "the rest": 6}, "shares_of_the_lowest_empty_state_percent": {"C 2p": 72, "N 2p": 13, "O 2p": 8, "H 1s": 2, "Pb 6p": 1, "Cl 3p": 1, "the rest": 3}}, "ground_state": {"method": "r²SCAN+rVV10", "program": "our DFT code", "energy_above_hull_meV_per_atom": 222, "magnetic_order": "none"}, "notes_on_the_results": {"notes": ["What a shell has below the lowest energy that is counted, as in the 2s bands of N, O and F, is left out, so its count can be short. That limit may run through a band here, so the marks and centres of N 2p and H 1s may depend on it."]}, "run_times": {"this_property": ["Our DFT code, r²SCAN+rVV10 single point with density of states (66 atoms, 36 k-points, 294-point k-mesh for the density of states): 3.0 min on 16 vCPUs (AMD EPYC)."]}}